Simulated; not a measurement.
{"what": "Modifying a surface, as before an etch: added S, on a rearranged form of bare C54-TiSi₂(001)", "coverage": "12 S atoms in the cell, which is 7.7 per nm², or 3/2 for each (1×1) cell of the unreconstructed face", "series": "The coverage changes, through 1, 6, 8, 12, 18 and 24 in the cell.", "method": "Plane-wave PAW DFT in our DFT code, with a smooth cutoff centred on 570 eV, a Γ-centred 3×3 mesh, a dipole correction, and Gaussian smearing of 0.2 eV, extrapolated to zero. Slabs and gases were relaxed in r²SCAN+rVV10. RPBE and rev-vdW-DF2 are single points on the r²SCAN+rVV10 structures and lattice, and of those only rev-vdW-DF2 has dispersion. The cell keeps the untreated lattice, so a modified layer can be strained. Energies have no zero-point, thermal or spin–orbit terms, and none is a barrier. Each slab's energy had a search for lower electronic states, spin-polarised ones included. Each gas is the lowest of a few shapes, in each functional's own lowest spin, which needn't be the measured ground state.", "starting_surface": "Ti₃₂Si₆₄, over 156.7 Å². The slab was cut from the bulk crystal, with 4 atomic layers. The lowest 2 are held at the bulk's places. This four-layer slab takes a slight (2×1) distortion, which is calculated and not a measured one. All that, and any count in its name, describes the surface as it was first made. A further search with nothing added, on learned potentials and then in DFT, found a rearranged form, which is the start here. Its energy against the first, in eV a cell, is -1.05 in r²SCAN+rVV10, -0.67 in RPBE and -0.69 in rev-vdW-DF2. Back bonds broken: 12 Si–Ti and 5 Si–Si. New ones: 1 Ti–Ti, 6 Si–Si and 7 Si–Ti. Atoms other than H, N, O, S and halogens that lie over 1.2 Å from the first places that they best match: 5 Si (up to 3.8 Å; 1 lifted, by up to 1.5) and 2 Ti (up to 3.9 Å). Its top, from which heights count, lies 1.5 Å above the first form's. A real surface needn't have this form.", "search": "Basin hopping with short anneals, on the learned potentials PET-MAD-XS and PET-MAD-S (1.6), which have no spin, tried 10,257 structures, with the added atoms on the surface, in its bonds and beneath it. From the lowest, 200 more were tried on another learned potential. The lowest from a search that began on the surface as it was first made was a start and a candidate too. The lowest structures at a neighbouring coverage (after a further search) and with other added elements were also tried here, first on a learned potential. The surface's own atoms could move, but none was added or lost. A structure didn't count if a molecule had come off, if two like added atoms had bonded, if one lay among the held atoms, or if it stood over 6 Å above the starting top. DFT calculated 22 of them and relaxed 7, with PET-MAD-S choosing the optimiser's steps. DFT ranked them without spin, apart from the few that had a search for lower states, and then tried 19 of the others again with spin. The lowest in this cell needn't be the real surface's form, nor one that it can reach.", "known_errors": "This surface's values haven't been checked against measurements. On elemental metals, r²SCAN+rVV10 overbound 14 measured adatoms by a mean 12% of their bonds (0.41 eV), and RPBE erred by 5%. Against nine measured enthalpies of reactions among main-group gases, the bare electronic energies were off by a mean 2% (0.16 eV) in r²SCAN+rVV10, 8% in RPBE, 5% in rev-vdW-DF2 and 2% in HSE06. Against four of tungsten's fluorides, which also lack spin–orbit coupling, r²SCAN+rVV10 overbound by a mean 7% (0.9 eV). Removal energies haven't been checked against measurements, and aren't etch rates. They can jump by several eV between coverages, with how well the hole heals. Of about 1,600 whose remaining atoms another calculation also reached, a fifth were over 10% lower with the rest in its lowest known form. RPBE's removal energies can be far below the others'. In one test each on Si, TiN and HfO₂, relaxing the slabs in RPBE at its own volume raised them by 1, 5 and 19% (up to 0.65 eV), which closed under a fifth of that difference. A second search, twice as hard and from another seed, ended over 0.05 eV a cell above or below the first in 3 of 78 plain overlayers, and in 33 of 76 rebuilt layers. Those 33 differed by a median 3% of the mean reaction energy (0.04 eV), and four by over 10%. On the same structures and one k-point, VASP differed from our DFT code by a mean 0.7% in both 173 reaction energies (0.01 eV) and 100 removal energies (0.03 eV). Lower structures can still have been missed. A rebuilt layer's shift of levels depends on the structure that its search ended in, which all the methods share. In 76 such layers a second search moved it by a mean 22% (0.24 eV) in r²SCAN+rVV10, and by up to 2 eV, with a change of sign. It moved 78 plain overlayers' shifts by a mean 4%, and seven of those by 0.05 to 0.5 eV.", "lowest_structure_in_r²SCAN+rVV10": "Back bonds broken in the cell: 21. Added atoms that lie beneath a neighbour: 1. Atoms other than H, N, O, S and halogens that lie over 1.2 Å from the starting places that they best match: 3 Si (up to 2.0 Å) and 2 Ti (up to 2.0 Å; 1 lifted by over 1.5 Å, and at most 1.9). New bonds among the surface's own atoms: 5 Si–Si, 6 Si–Ti and 1 Ti–Ti. These changes count from the rearranged start. Of the back bonds of the surface as it was first made it breaks fewer (18), so some may only undo that rearrangement.", "reaction_energies_eV (negative is downhill)": [{"reaction": "1/2 S₂(g) → S(surface)", "mean_from_the_starting_surface": {"r²SCAN+rVV10": -2.56, "RPBE": -1.98, "rev-vdW-DF2": -2.49}, "methods_on_its_sign": "they agree", "mean_from_8_to_12_in_the_cell": {"r²SCAN+rVV10": -2.04, "RPBE": -1.42, "rev-vdW-DF2": -2.04}}, {"reaction": "S(g) → S(surface)", "mean_from_the_starting_surface": {"r²SCAN+rVV10": -4.98, "RPBE": -4.32, "rev-vdW-DF2": -4.96}, "methods_on_its_sign": "they agree"}, {"reaction": "H₂S(g) → S(surface) + H₂(g)", "mean_from_the_starting_surface": {"r²SCAN+rVV10": -1.74, "RPBE": -1.22, "rev-vdW-DF2": -1.73}, "methods_on_its_sign": "they agree"}], "taking_off_an_atom": {"about": "The energy to take one atom of the surface into the gas, alone or with ligands from within 5 Å. PET-MAD-S ranked up to 12 unlike atoms that have enough within that reach, mostly with only their own and the nearest others, and DFT relaxed what the easiest of those left behind. That had no further search, so each value is an upper bound on its reaction's energy in this cell. A lone atom was taken from a modified site. Bonds and moves are net changes, since a like atom can drop into the hole. Only these products were tried.", "from_this_surface": [{"leaves_as": "Ti(g)", "its_unpaired_electrons_in_r²SCAN+rVV10": 4, "energy_eV": {"r²SCAN+rVV10": 6.87, "RPBE": 6.5, "rev-vdW-DF2": 7.21}, "methods_on_the_sign": "they agree", "bonds_cut": {"Si–Ti": 7, "Ti–S": 2}, "atoms_tried": 8, "largest_move_of_the_rest_Å": 0.33}, {"leaves_as": "SiS(g)", "its_unpaired_electrons_in_r²SCAN+rVV10": 0, "energy_eV": {"r²SCAN+rVV10": 3.3, "RPBE": 2.17, "rev-vdW-DF2": 3.02}, "methods_on_the_sign": "they agree", "bonds_cut": {"Si–Si": 1, "Si–Ti": 2, "Si–S": 2, "Ti–S": 2}, "net_bonds_gained_by_the_rest": {"Si–S": 1, "Ti–S": 1, "Ti–Ti": -1}, "its_ligands": "It had 1 of its 1 ligand already.", "atoms_tried": 12, "largest_move_of_the_rest_Å": 1.32}], "from_the_starting_surface": [{"leaves_as": "Ti(g)", "its_unpaired_electrons_in_r²SCAN+rVV10": 4, "energy_eV": {"r²SCAN+rVV10": 6.74, "RPBE": 6.46, "rev-vdW-DF2": 7.1}, "methods_on_the_sign": "they agree", "bonds_cut": {"Ti–Ti": 1, "Si–Ti": 6}, "atoms_tried": 8, "largest_move_of_the_rest_Å": 0.59}]}, "the_modified_layer": {"about": "All in r²SCAN+rVV10, as means over each group. For the surface's own atoms, two numbers are the values before and after the modification. Bonds are judged by distance. A back bond joins two of the starting surface's atoms, other than H and terminal groups, and counts as broken once it's 25% longer or another atom has gone into it. ICOHP (more negative for a stronger covalent bond, and not a bond energy) and the bond order ICOBI come from our DFT code's own, still provisional projection, and compare only between bonds of the same elements. Bader's charges are left out where their basins are in doubt. Löwdin's depend on the projection, and show only trends.", "added_atoms": [{"atoms": "5 S, bonded to 2 Si and 1 Ti", "height_over_those_Å": 1.55, "Bader_charge_e": -1.3, "Löwdin_charge_e": -0.21, "S–Si": {"length_Å": 2.216, "range_Å": [2.15, 2.29], "ICOHP_eV": -5.3, "ICOBI": 0.73}, "S–Ti": {"length_Å": 2.616, "range_Å": [2.52, 2.83], "ICOHP_eV": -1.87, "ICOBI": 0.39}}, {"atoms": "4 S, bonded to 1 Si and 2 Ti", "height_over_those_Å": 1.28, "Bader_charge_e": -1.22, "Löwdin_charge_e": -0.34, "S–Ti": {"length_Å": 2.544, "range_Å": [2.35, 2.75], "ICOHP_eV": -2.36, "ICOBI": 0.48}, "S–Si": {"length_Å": 2.167, "range_Å": [2.11, 2.23], "ICOHP_eV": -6.13, "ICOBI": 0.84}}, {"atoms": "2 S, bonded to 2 Si and 2 Ti", "height_over_those_Å": 1.4, "Bader_charge_e": -1.35, "Löwdin_charge_e": -0.18, "S–Ti": {"length_Å": 2.709, "range_Å": [2.63, 2.76], "ICOHP_eV": -1.38, "ICOBI": 0.27}, "S–Si": {"length_Å": 2.206, "ICOHP_eV": -5.43, "ICOBI": 0.72}}, {"atoms": "1 S, bonded to 5 Ti, with at least one of those over 0.6 Å above it", "height_over_those_Å": -0.23, "Bader_charge_e": -1.3, "Löwdin_charge_e": -0.02, "S–Ti": {"length_Å": 2.477, "range_Å": [2.21, 2.79], "ICOHP_eV": -2.32, "ICOBI": 0.39}}], "lowest_and_highest_added_atom_over_the_starting_top_Å": [-1.85, 0.99], "mean_distance_to_the_nearest_like_added_atom_Å": {"S": 3.35}, "the_surface's_atoms": [{"atoms": "13 Si, bonded to 1 S of the added atoms", "rise_Å": -0.13, "Bader_charge_e": [-0.63, 0.11], "change_of_Löwdin_charge_e": 0.25, "back_bonds_an_atom": {"before": 5.6, "kept": 4.3, "broken": 1.3, "new": {"Si": 1.0, "Ti": 0.6}}, "kept_back_bonds": {"to": "Si, Ti", "length_Å": [2.568, 2.619], "ICOHP_eV": [-2.73, -2.16], "ICOBI": [0.465, 0.351]}}, {"atoms": "1 Si, bonded to 2 S of the added atoms", "rise_Å": -0.08, "Bader_charge_e": [-0.52, 0.8], "change_of_Löwdin_charge_e": 0.48, "back_bonds_an_atom": {"before": 6.0, "kept": 5.0, "broken": 1.0}, "kept_back_bonds": {"to": "Si, Ti", "length_Å": [2.625, 2.697], "ICOHP_eV": [-2.38, -2.0], "ICOBI": [0.448, 0.33]}}, {"atoms": "1 Si, bonded to 3 S of the added atoms", "rise_Å": 0.39, "Bader_charge_e": [-0.29, 1.85], "change_of_Löwdin_charge_e": 0.83, "back_bonds_an_atom": {"before": 4.0, "kept": 1.0, "broken": 3.0, "new": {"Ti": 2.0}}, "kept_back_bonds": {"to": "Si", "length_Å": [2.378, 2.366], "ICOHP_eV": [-4.99, -4.4], "ICOBI": [0.809, 0.568]}}, {"atoms": "1 Ti, bonded to 1 S of the added atoms", "rise_Å": -0.03, "Bader_charge_e": [1.2, 1.27], "change_of_Löwdin_charge_e": -0.05, "back_bonds_an_atom": {"before": 10.0, "kept": 9.0, "broken": 1.0}, "kept_back_bonds": {"to": "Si", "length_Å": [2.689, 2.7], "ICOHP_eV": [-1.59, -1.59], "ICOBI": [0.287, 0.289]}}, {"atoms": "5 Ti, bonded to 2 S of the added atoms", "rise_Å": 0.01, "Bader_charge_e": [1.25, 1.32], "change_of_Löwdin_charge_e": -0.05, "back_bonds_an_atom": {"before": 6.8, "kept": 5.6, "broken": 1.2, "new": {"Si": 1.4, "Ti": 0.2}}, "kept_back_bonds": {"to": "Si, Ti", "length_Å": [2.615, 2.69], "ICOHP_eV": [-1.98, -1.59], "ICOBI": [0.424, 0.322]}}, {"atoms": "2 Ti, bonded to 3 S of the added atoms", "rise_Å": 0.05, "Bader_charge_e": [1.27, 1.35], "change_of_Löwdin_charge_e": -0.03, "back_bonds_an_atom": {"before": 6.5, "kept": 5.5, "broken": 1.0, "new": {"Si": 1.5, "Ti": 0.5}}, "kept_back_bonds": {"to": "Si", "length_Å": [2.634, 2.683], "ICOHP_eV": [-1.85, -1.53], "ICOBI": [0.389, 0.299]}}, {"atoms": "1 lifted Ti, bonded to 5 S of the added atoms", "rise_Å": 1.88, "Bader_charge_e": [1.2, 1.61], "change_of_Löwdin_charge_e": 0.12, "back_bonds_an_atom": {"before": 7.0, "kept": 1.0, "broken": 6.0, "new": {"Ti": 2.0, "Si": 1.0}}, "kept_back_bonds": {"to": "Si", "length_Å": [2.591, 2.856], "ICOHP_eV": [-2.27, -1.02], "ICOBI": [0.476, 0.246]}}], "broken_back_bonds_in_the_cell": 21}, "levels_eV": {"work_function_before_and_after": {"r²SCAN+rVV10": [4.5, 4.65], "RPBE": [4.3, 4.47], "rev-vdW-DF2": [4.58, 4.76]}, "its_change": {"r²SCAN+rVV10": 0.14, "RPBE": 0.17, "rev-vdW-DF2": 0.18}}, "other_structures": {"others_that_r²SCAN+rVV10_relaxed_to_within_0.01_to_0.2_eV_a_cell": 1, "some_with_other_sites_or_bonds (which needn't be the next lowest)": [{"r²SCAN+rVV10_energy_above_this_one_eV_a_cell": 0.09, "added_atoms": "4 S bonded to 1 Si and 2 Ti; 3 S bonded to 2 Si and 1 Ti; 3 S bonded to 2 Si and 2 Ti; 1 S bonded to 1 Si and 1 Ti; 1 S bonded to 5 Ti, with at least one of those over 0.6 Å above it. Broken bonds of the surface's own: 23. New ones: 12."}]}, "structure": {"about": "Relaxed in r²SCAN+rVV10, in Cartesian Å, and without its 48 deepest atoms.", "cell": [[12.547, 0.0, 0.0], [-1.763, 12.492, 0.0], [0.0, 0.0, 26.0]], "added": ["S 8.34 0.92 10.96", "S 3.55 11.93 10.93", "S 6.91 9.93 10.53", "S 6.69 4.00 10.45", "S 3.72 2.57 10.26", "S 3.69 7.91 10.18", "S 1.19 5.20 9.97", "S 10.78 12.13 9.95", "S 10.82 4.03 9.86", "S -0.34 8.66 9.82", "S 7.68 6.96 9.76", "S 5.77 1.23 8.13"], "others": ["Si 5.60 11.64 10.36", "Ti 6.10 1.74 10.26", "Si 7.80 10.63 8.53", "Si 7.64 3.40 8.52", "Ti 5.87 8.57 8.49", "Ti 4.96 3.89 8.48", "Si -0.16 12.26 8.44", "Si 4.08 6.53 8.44", "Ti 1.50 7.16 8.42", "Ti 2.45 11.81 8.41", "Ti 10.44 10.14 8.41", "Si -0.34 4.97 8.41", "Ti 8.29 0.79 8.41", "Si 2.91 1.77 8.40", "Si 3.22 9.25 8.40", "Si 11.04 7.44 8.40", "Si 11.00 0.05 8.39", "Ti 9.37 5.48 8.39", "Si 0.86 9.83 8.37", "Si 8.80 8.20 8.34", "Si 2.54 4.70 8.34", "Si 9.92 2.81 8.33", "Si 6.40 5.96 8.27", "Si 4.99 10.99 8.17", "Si 0.86 1.11 6.42", "Si 0.06 3.53 6.42", "Ti 7.17 4.66 6.31", "Ti -0.85 6.23 6.30", "Ti 10.72 1.54 6.30", "Ti 2.71 3.14 6.30", "Si 9.85 11.45 6.30", "Si 0.88 8.38 6.29", "Si 9.94 4.14 6.29", "Ti 3.59 7.83 6.29", "Si 7.22 11.96 6.28", "Si 10.83 8.82 6.28", "Si 1.81 5.74 6.28", "Ti -0.02 10.95 6.28", "Si 8.95 6.78 6.27", "Ti 8.06 9.37 6.27", "Si 6.36 7.29 6.27", "Si 4.44 5.23 6.25", "Si 2.74 10.44 6.24", "Ti 4.50 12.48 6.24", "Si 3.47 0.54 6.23", "Si 8.02 2.11 6.22", "Si 5.39 9.80 6.20", "Si 5.35 2.70 6.20"]}, "run_times": ["r²SCAN+rVV10 relaxation of the starting surface in our DFT code, with other functionals' single points, 2 runs (96 atoms): 1,681 to 2,673 s each on 16 vCPUs (AMD EPYC, Intel Xeon).", "r²SCAN+rVV10 relaxations of a gas in our DFT code, with other functionals' single points, 6 runs (1 to 3 atoms): 29 to 671 s each on 8 vCPUs (AMD EPYC).", "r²SCAN+rVV10 relaxations with the treatment undone, in our DFT code (96 atoms): 329 s on 32 vCPUs (AMD EPYC).", "r²SCAN+rVV10 relaxations of the surfaces that products leave behind, in our DFT code, with other functionals' single points, 2 runs (95 to 107 atoms): 2,625 to 4,772 s each on 32 vCPUs (AMD EPYC, Intel Xeon).", "basin hopping on the learned potentials PET-MAD-XS and PET-MAD-S (1.6), 5 runs (108 atoms): 1,500 to 4,388 s each on 16 vCPUs (AMD EPYC, Intel Xeon).", "random changes to structures, with no calculation: 7 s on 4 vCPUs (AMD EPYC).", "relaxations with a learned potential, and not DFT, 4 runs (108 atoms): 1 to 29 s each on one shared H100.", "r²SCAN+rVV10 relaxations of a coverage's candidates in our DFT code, with other functionals' single points, 2 runs (108 atoms): 5,981 to 6,003 s each on 32 vCPUs (AMD EPYC, Intel Xeon)."]}